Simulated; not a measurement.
{"formula": "MgMn3Br8", "space_group": "R-3m", "property": "magnetic ground state among collinear orders", "method": {"name": "r²SCAN+U+rVV10 (U = 1.7 eV on Mn)", "program": "dft", "known_error": "On oxides and halides with a U in our tests, it told rightly whether a magnet has a net moment or is an antiferromagnet in 158 of 184, missed measured ordered moments by 0.3 μB on average, and gave an order to 10 of 11 that really have none. Its competing phases and elements may have used any of our builds. Put on one zero, their energies agreed within 0.13 meV per atom in nine of ten, but about one magnetic run in fifty ended in another state."}, "notes": ["The moments are spins alone, and a site's is that within a sphere whose radius is about 0.4 of its atom's shortest bond.", "A label such as Br1 counts that element's sites, in the structure's order.", "In our tests on five chlorides and bromides, the gap in r²SCAN with a U was up to 1.5 eV too narrow."], "caution": "Some of these results are doubtful; see the notes after them.", "values": {"magnetic_order": "antiferromagnetic", "kind_of_order_is_decided_in_this_method": true, "net_moment_μB_per_formula_unit": 0.0, "site_moments_μB": {"Mn": [4.56, -4.56], "Br1": [0.07, -0.07], "Br2": [0.04, -0.04]}, "list_of_orders": [{"order": "the ground state's order (spins opposed in none of the Mn–Mn pairs at 3.85 Å, all at 6.65 Å and none at 6.67 Å)", "energy_meV_per_magnetic_atom": -0.9}, {"order": "parallel spins", "energy_meV_per_magnetic_atom": 0}, {"order": "spins opposed in 2/3 of the Mn–Mn pairs at 3.85 Å, 1/3 at 6.65 Å and 1/3 at 6.67 Å", "energy_meV_per_magnetic_atom": 0.0}, {"order": "spins opposed in 2/3 of the Mn–Mn pairs at 3.85 Å, 2/3 at 6.65 Å and 1/3 at 6.67 Å", "energy_meV_per_magnetic_atom": 0.3}]}, "structure": {"cell": {"a": 7.707, "c": 18.805}, "sites": [["Mg", "3a", 0, 0, 0], ["Mn", "9e", 0.5, 0, 0], ["Br", "6c", 0, 0, 0.2526], ["Br", "18h", 0.1655, 0.8345, 0.0803]], "relaxed_in": "r²SCAN+U+rVV10 (U = 1.7 eV on Mn)", "starting_structure": "a calculated one from the Alexandria database"}, "ground_state": {"method": "r²SCAN+U+rVV10", "program": "dft", "energy_above_hull_meV_per_atom": 0}, "notes_on_the_results": {"notes": ["By their coarse meshes of k-points, the list's energies can be several meV off.", "Spins are parallel out to 3.85 Å, and opposed in all of the Mn–Mn pairs at 6.65 Å and in none at 6.67 Å. The spins form alternating (001) layers, 6.3 Å apart.", "This is the lowest state found from 11 collinear starts. The list's distances and energies, per Mn, are from rougher runs with fewer k-points, on the structure relaxed from parallel spins. With the full k-points, and relaxed only where that promised a gain, this state lies 0.9 meV per Mn below parallel spins. Relaxing this order promised next to no gain, so its structure is the one to which the parallel start relaxed. The list leaves out further states, from +0.8 up."]}}